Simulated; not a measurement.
{"formula": "VCuSn4", "space_group": "P4/mcc", "property": "relaxed structure and formation energy", "method": {"name": "r²SCAN", "program": "dft", "known_error": "On magnetic metals in our tests, it missed measured formation enthalpies by 0.08 eV per atom and volumes by 2% on average. Its competing phases and elements may have used any of our builds. Put on one zero, their energies agreed within 0.13 meV per atom in nine of ten, but about one magnetic run in fifty ended in another state."}, "notes": ["A learned potential took the relaxation's first steps, and DFT finished it. No distortion of lower symmetry was looked for, except any that an order of spins or orbitals brings, so the crystal may be unstable against one.", "The values with spin–orbit coupling rest on a further run, with no atom moved and the spins started along c. All the others leave it out.", "The hull is built from a list of measured and predicted phases of these elements, in the same method. Most of those were relaxed by a learned potential and then loosely by DFT, which in a few left the potential's cell as it was.", "In our tests the cohesive energies of 22 transition metals missed by 0.4 eV per atom on average, and a compound carries its elements' errors in proportion.", "The states at the Fermi level are averaged over about 0.1 eV.", "The formation energy is relative to bcc V, fcc Cu and grey Sn.", "Our list of phases has no other structure of this formula, so none was compared.", "r²SCAN puts grey tin, the reference for Sn, about 0.1 eV per atom too far below white tin, the metal (against the real difference in Mehl et al., arXiv:2010.07168). So a metal's formation energy can be about 0.1 eV too high for each Sn atom, as our fit to measured intermetallics also finds, with a wide scatter. That changes its energy above the hull only where elemental Sn is a competing phase."], "caution": "Some of these results are doubtful; see the notes after them.", "structure": {"cell": {"a": 6.735, "c": 5.432}, "sites": [["V", "2a", 0, 0, 0.25], ["Cu", "2c", 0.5, 0.5, 0.25], ["Sn", "8m", 0.1568, 0.337, 0]], "relaxed_in": "r²SCAN", "before_relaxation": {"source": "a calculated one from the Alexandria database", "space_group": "P4/mcc", "cell": {"a": 6.78, "c": 5.415}, "sites": [["V", "2a", 0, 0, 0.25], ["Cu", "2c", 0.5, 0.5, 0.25], ["Sn", "8m", 0.151, 0.3338, 0]]}}, "values": {"formation_energy_eV_per_atom": 0.072, "energy_above_hull_meV_per_atom": 115, "cohesive_energy_eV_per_atom": 3.53, "band_gap_eV": 0.0, "states_at_fermi_level_per_eV_per_atom": 0.52, "unenhanced_sommerfeld_coefficient_mJ_per_K2_per_mol_of_atoms": 1.22, "density_g_per_cm3": 7.94, "volume_Å3_per_atom": 20.53, "magnetic_order": "antiferromagnetic", "kind_of_order_is_decided_in_this_method": true, "net_moment_μB_per_formula_unit": 0.0, "formation_energy_with_spin_orbit_eV_per_atom": 0.076, "band_gap_with_spin_orbit_eV": 0.0, "states_at_fermi_level_with_spin_orbit_per_eV_per_atom": 0.52, "dimensions_of_bonding": 3, "is_polar": false, "nearest_neighbours_Å": {"Cu–Cu": 2.72, "V–V": 2.72, "V–Sn": 2.85}, "neighbours": {"V": "2 V at 2.72 Å and 8 Sn at 2.85 Å", "Cu": "2 Cu at 2.72 Å and 8 Sn at 2.90 Å", "Sn": "2 V at 2.85 Å, 2 Cu at 2.90 Å and 11 Sn at 3.05 to 3.62 Å"}, "lowest_mixture_of_other_formulas": [{"formula": "Sn", "share_of_atoms": 0.583}, {"formula": "V2Sn", "space_group": "I4/mmm", "share_of_atoms": 0.25, "formation_energy_eV_per_atom": -0.17, "structure_is_from": "OQMD"}, {"formula": "Cu", "share_of_atoms": 0.167}], "energy_above_that_mixture_meV_per_atom": 115}, "notes_on_the_results": {"notes": ["Only some starts reach its moments, and DFT often gives such a metal moments that the real one lacks, so this one's may not be real."]}, "run_times": {"relaxation_and_ground_state": ["The learned potential PET-OMat, first guess at the structure, which DFT may not use (12 atoms): 7 s on 4 vCPUs (AMD EPYC).", "r²SCAN single point, 10 runs (12 atoms): from 11 s (180 k-points, light settings) to 37 s (180 k-points, spin-polarised, light settings) on 4 vCPUs (Intel Xeon), summing to 3.4 min.", "r²SCAN single point, 8 runs (spin-polarised): from 18 s (24 atoms, 90 k-points, light settings) to 37 s (24 atoms, 96 k-points, light settings) on 16 vCPUs, summing to 3.1 min.", "r²SCAN relaxation, 4 runs (12 atoms, 160 k-points): from 10 s (5 steps) to 22 s (spin-polarised, 6 steps) on 16 vCPUs (AMD EPYC), summing to 69 s.", "r²SCAN single point with band energies (12 atoms, 360 k-points, bands at 108 k-points, spin-polarised): 30 s on 16 vCPUs (AMD EPYC).", "r²SCAN single point with density of states (12 atoms, 108 k-points, 864-point k-mesh for the density of states, spin-polarised): 25 s on 16 vCPUs (AMD EPYC).", "r²SCAN+SOC single point with density of states (12 atoms, 108 k-points, 864-point k-mesh for the density of states): 73 s on 16 vCPUs (AMD EPYC).", "Together these used 1.9 vCPU-hours."]}}